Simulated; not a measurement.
{"formula": "Zr5In4Al", "space_group": "P4/mmm", "property": "relaxed structure and formation energy", "method": {"name": "r²SCAN", "program": "dft", "known_error": "On alloys and other crystals with few anions or none in our tests, it missed measured formation enthalpies by 0.05 eV per atom and volumes by 1.5% on average. Its competing phases and elements may have used any of our builds. Put on one zero, their energies agreed within 0.13 meV per atom in nine of ten, but about one magnetic run in fifty ended in another state."}, "notes": ["A learned potential took the relaxation's first steps, and DFT finished it. No distortion of lower symmetry was looked for, except any that an order of spins or orbitals brings, so the crystal may be unstable against one.", "The hull is built from a list of measured and predicted phases of these elements, in the same method. Most of those were relaxed by a learned potential and then loosely by DFT, which in a few left the potential's cell as it was.", "In our tests the cohesive energies of 22 transition metals missed by 0.4 eV per atom on average, and a compound carries its elements' errors in proportion.", "The states at the Fermi level are averaged over about 0.1 eV.", "A label such as Zr1 counts that element's sites, in the structure's order.", "The formation energy is relative to ω-Zr (lower in r²SCAN than its usual form), tetragonal In and fcc Al.", "Our list of phases has no other structure of this formula, so none was compared."], "structure": {"cell": {"a": 3.12, "c": 21.995}, "sites": [["Zr", "1a", 0, 0, 0], ["Zr", "2g", 0, 0, 0.2026], ["Zr", "2g", 0, 0, 0.4098], ["In", "2h", 0.5, 0.5, 0.1016], ["In", "2h", 0.5, 0.5, 0.3053], ["Al", "1d", 0.5, 0.5, 0.5]], "relaxed_in": "r²SCAN", "before_relaxation": {"source": "a calculated one from the Alexandria database", "space_group": "P4/mmm", "cell": {"a": 3.125, "c": 22.12}, "sites": [["Zr", "1a", 0, 0, 0], ["Zr", "2g", 0, 0, 0.2026], ["Zr", "2g", 0, 0, 0.4103], ["In", "2h", 0.5, 0.5, 0.1016], ["In", "2h", 0.5, 0.5, 0.3056], ["Al", "1d", 0.5, 0.5, 0.5]]}}, "values": {"formation_energy_eV_per_atom": -0.444, "energy_above_hull_meV_per_atom": 11, "cohesive_energy_eV_per_atom": 4.61, "band_gap_eV": 0.0, "states_at_fermi_level_per_eV_per_atom": 0.58, "unenhanced_sommerfeld_coefficient_mJ_per_K2_per_mol_of_atoms": 1.36, "density_g_per_cm3": 7.31, "volume_Å3_per_atom": 21.41, "magnetic_order": "none", "dimensions_of_bonding": 3, "is_polar": false, "nearest_neighbours_Å": {"Zr–Al": 2.97, "In–In": 3.12, "Zr–Zr": 3.12}, "neighbours": {"Zr1": "4 Zr at 3.12 Å and 8 In at 3.14 Å [cuboctahedron]", "Zr2": "4 Zr at 3.12 Å and 8 In (4 at 3.13 and 4 at 3.16 Å) [cuboctahedron]", "Zr3": "4 Al at 2.97 Å, 4 Zr at 3.12 Å and 4 In at 3.19 Å [cuboctahedron]", "In1": "4 In at 3.12 Å and 8 Zr (4 at 3.13 and 4 at 3.14 Å) [cuboctahedron]", "In2": "4 In at 3.12 Å and 8 Zr (4 at 3.16 and 4 at 3.19 Å) [cuboctahedron]", "Al": "8 Zr at 2.97 Å and 4 Al at 3.12 Å [cuboctahedron]"}, "lowest_mixture_of_other_formulas": [{"formula": "ZrIn", "space_group": "P4/mmm", "share_of_atoms": 0.8, "formation_energy_eV_per_atom": -0.434, "structure_is_from": "the Materials Project"}, {"formula": "Zr6Al7", "space_group": "R-3m", "share_of_atoms": 0.13, "formation_energy_eV_per_atom": -0.558, "structure_is_by_analogy": true}, {"formula": "Zr4Al3", "space_group": "P6/mmm", "share_of_atoms": 0.07, "formation_energy_eV_per_atom": -0.512, "structure_is_from": "the Materials Project"}], "energy_above_that_mixture_meV_per_atom": 11}, "notes_on_the_results": {"notes": ["The relaxed crystal is itself among the listed phases, one from Alexandria.", "No lower state came from starting with parallel or opposed spins."]}, "run_times": {"relaxation_and_ground_state": ["The learned potential PET-MAD, first guess at the structure, which DFT may not use (10 atoms): 13 s on 4 vCPUs (AMD EPYC).", "r²SCAN single point, 12 runs: from 7 s (10 atoms, 144 k-points, light settings) to 34 s (10 atoms, 144 k-points, spin-polarised, light settings) on 4 vCPUs, summing to 3.6 min.", "r²SCAN single point, 2 runs (20 atoms, 81 k-points, spin-polarised, light settings): 7 s each on 16 vCPUs (AMD EPYC).", "r²SCAN relaxation (10 atoms, 196 k-points, 5 steps): 10 s on 16 vCPUs (AMD EPYC).", "r²SCAN single point with band energies (10 atoms, 200 k-points, bands at 120 k-points): 9 s on 16 vCPUs (AMD EPYC).", "Together these used 24 vCPU-minutes."]}}